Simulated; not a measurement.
{"formula": "NaLiMn2F6", "space_group": "R3", "property": "magnetocrystalline anisotropy and orbital moments", "method": {"name": "r²SCAN with spin–orbit coupling, in the projected form, by second variation, without the spins' canting", "program": "dft", "known_error": "On insulators with first-row d³ or high-spin d⁵ ions in our tests, it missed the measured anisotropy by up to 0.35 meV per magnetic atom. On eight of those in the DFT code, second variation missed by up to 0.13 meV, which was half of that crystal's measured value, and gave the wrong sign for one with a tiny anisotropy. r²SCAN has no unique form for spins that can tilt. On 60 random magnets with small cells, in the DFT code but with older PAW data and coarser k-meshes, the spin–orbit part in its multicollinear form, which we trust less, differed from the projected form's by a median of 21%, and had the other sign for 6."}, "notes": ["The anisotropy is for 0 K, and includes the dipolar energy. We haven't tested the orbital moments against measurements.", "The remaining notes are on the crystal's structure and ground state.", "In our tests on five chlorides and bromides, the gap in r²SCAN with a U was up to 1.5 eV too narrow. We have tested no fluoride, whose gap may be several eV too narrow.", "r²SCAN+U can choose the wrong magnetic order, or give one to a crystal that really has none."], "caution": "Some of these results are doubtful; see the notes after them.", "structure": {"cell": {"a": 5.395, "c": 14.37}, "sites": [["Na", "3a", 0, 0, 0], ["Li", "3a", 0, 0, 0.4913], ["Mn", "3a", 0, 0, 0.2847], ["Mn", "3a", 0, 0, 0.7893], ["F", "9b", -0.0041, 0.3117, 0.8845], ["F", "9b", 0.0254, 0.7252, 0.3894]], "relaxed_in": "r²SCAN+U (U = 1.7 eV on Mn)", "starting_structure": "a calculated one from the Alexandria database"}, "values": {"anisotropy_constant_MJ_per_m3": -0.024, "anisotropy_energy_meV_per_magnetic_atom": -0.0092, "easy_plane_at_right_angles_to": "c", "direction_is_clear_of_the_known_error": false, "orbital_moments_μB": {"spins along c": {"Mn1": 0.002, "Mn2": 0.002}, "spins along a": {"Mn1": 0.002, "Mn2": 0.002}}}, "ground_state": {"method": "r²SCAN+U", "program": "dft", "energy_above_hull_meV_per_atom": 22, "magnetic_order": "ferrimagnetic"}, "notes_on_the_results": {"notes": ["In the calculated order, spins are opposed in all of the Mn1–Mn2 pairs at 3.89 Å and in all at 3.97 Å. An element's sites are numbered as they come in the structure. The real crystal's pattern can be another.", "Spin–orbit coupling is added to the collinear state by second variation. In r²SCAN the spin moments within atomic spheres are Mn1 4.22, Mn2 −4.20 μB. This calculation leaves out the U, so its moments and gap differ from the ground state's. Without spin–orbit coupling, and on a rough k-mesh, the gap is about 3.4 eV.", "The spins come out lying in the plane at right angles to c. Along c they cost 0.0092 meV per magnetic atom more, so K = −0.0244 MJ/m³. K is less than semilocal functionals usually miss by in an insulator, so which direction is easier isn't settled.", "In meV per magnetic atom, the energy along a less that along c is made of +0.0029 from spin–orbit coupling in second variation and −0.0121 from the dipolar fields between the atoms (without a sample's shape). Half the change in each element's spin–orbit energy is Na +0.0000, Li +0.0000, Mn +0.0008, F +0.0020. That splits what two elements cause together equally between them, and would add up to the first part if second order were exact.", "Orbital moments are means over a site's atoms, projected on orthogonalised (Löwdin) atomic orbitals, in second variation, and positive where parallel to the atom's spin.", "The dipolar part is summed over the spin density of the run without spin–orbit coupling. It leaves out each atom's field on itself, taking an atom to be all the points that lie nearest to it. With touching spheres as the atoms, it would be −0.0087 meV per magnetic atom, in place of −0.0121.", "In its projected form, r²SCAN sees the spin density only along the direction that is being tested, so a tilt of the spins away from that direction has no exchange field. Symmetry lets the spins cant when they lie along some of these directions. The projected form leaves out the energy of that canting, which can exceed the whole anisotropy, and reverse its sign. Second variation in the multicollinear form, which includes canting but can also give an ion a false anisotropy, above all one of spin ½, would make the whole energy along a less that along c −0.0119 meV per magnetic atom, in place of −0.0092.", "The finest k-mesh has 784 points, with a smearing of 0.05 eV. The directions are compared by their free energies at that smearing. The PAW data and the cutoff, of 627 eV, are the defaults of the DFT code.", "The remaining notes are on the crystal's structure and ground state.", "Its opposed Mn moments are equal, as in an antiferromagnet, and it counts as ferrimagnetic only because no symmetry relates their sites."]}, "run_times": {"this_property": ["r²SCAN single point (10 atoms, 98 k-points, spin-polarised): 16 s on 4 vCPUs (Intel Xeon).", "NumPy and SciPy, dipolar sum over the spin density: 8 s on 4 vCPUs (Intel Xeon).", "r²SCAN single point with force-theorem magnetic anisotropy, continued from the converged state, 3 runs (10 atoms, 98 k-points, spin-polarised): from 37 s to 2.5 min (784-point k-mesh for the non-self-consistent bands) on 4 vCPUs (Intel Xeon), summing to 5.3 min.", "Together these used 23 vCPU-minutes."]}}